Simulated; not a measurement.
{"formula": "Dy3CuSiS7", "space_group": "P6_3", "property": "electronic permittivity and Born charges", "method": {"name": "HSE06 perturbation theory, with the ions held, on the structure from r²SCAN", "program": "our DFT code", "known_error": "In our tests of HSE06 on 19 crystals without moments, the electronic permittivity was typically 2% from the measured one, and at worst 35% too low, but no tested crystal had 4f in the core."}, "notes": ["The indices and the reflectance, at normal incidence, hold well below the gap and above the vibrations, and the polarisability is by Clausius and Mossotti's relation. A single permittivity is a mean over directions, and the single index and the reflectance follow from the mean electronic permittivity. The principal indices are listed lowest first, and the birefringence is their spread.", "Tensors have x along a and y in the plane of a and b, and a Born tensor is that of the atom at its site's listed position, with a row for each direction of the field. An element's sites are numbered in the structure's order.", "The structure's stability wasn't tested in HSE06.", "The remaining notes are on the crystal's structure and ground state.", "Dy is calculated as trivalent, with its 4f electrons held in the core, so their moment and levels are left out. Its PAW file is pslibrary's, regenerated with an added f projector that was set by agreement with VASP.", "r²SCAN puts Cu's and Ag's filled d levels too high, so such a compound's gap is typically 0.6 to 1.1 eV too narrow, and can close."], "caution": "Some of these results are doubtful; see the notes after them.", "structure": {"cell": {"a": 9.862, "c": 5.689}, "sites": [["Dy", "6c", 0.1291, 0.3574, 0], ["Cu", "2a", 0, 0, 0.4563], ["Si", "2b", "1/3", "2/3", 0.5892], ["S", "2b", "1/3", "2/3", 0.2201], ["S", "6c", 0.0943, 0.257, 0.4721], ["S", "6c", 0.1067, 0.5833, 0.7378]], "relaxed_in": "r²SCAN", "starting_structure": "a calculated one from the Materials Project"}, "values": {"electronic_permittivity": 6.52, "refractive_index": 2.55, "principal_refractive_indices": [2.521, 2.57, 2.57], "birefringence": 0.049, "reflectance_below_the_gap": 0.191, "electronic_polarisability_Å3_per_formula_unit": 37.1, "electronic_permittivity_tensor": [[6.6, 0, 0], [0, 6.6, 0], [0, 0, 6.36]], "born_charges_e": [{"site": "Dy", "mean": 3.99, "tensor": [[3.41, -0.17, -0.31], [-0.07, 4.79, -0.49], [-0.22, -0.1, 3.76]]}, {"site": "Cu", "mean": 0.33, "tensor": [[0.24, -0.02, 0], [0.02, 0.24, 0], [0, 0, 0.51]]}, {"site": "Si", "mean": 2.92, "tensor": [[2.73, 0.2, 0], [-0.2, 2.73, 0], [0, 0, 3.3]]}, {"site": "S1", "mean": -2.1, "tensor": [[-1.86, -0.06, 0], [0.06, -1.86, 0], [0, 0, -2.59]]}, {"site": "S2", "mean": -2.28, "tensor": [[-2.74, -0.15, -0.08], [-0.26, -1.59, 0.14], [0.02, 0.14, -2.51]]}, {"site": "S3", "mean": -2.09, "tensor": [[-2.5, 0.15, -0.02], [0.24, -2.11, 0.2], [-0.14, 0.15, -1.66]]}]}, "ground_state": {"method": "r²SCAN", "program": "our DFT code", "energy_above_hull_meV_per_atom": 0, "magnetic_order_without_4f_moments": "none"}, "notes_on_the_results": {"notes": ["The field's k-mesh was a little too coarse. So HSE06's response is corrected by two thirds of the change that r²SCAN shows from that mesh to a converged one, since HSE06's electronic permittivity changed by about that share in our tests. Uncorrected, the mean electronic permittivity is 6.41."]}, "run_times": {"this_property": ["Our DFT code, HSE06 single point (24 atoms, 12 k-points): 3.0 min on 16 vCPUs (Intel Xeon).", "Our DFT code, HSE06 DFPT permittivity and Born charges with their ground state (24 atoms, 12 k-points): 11 min on 32 vCPUs (Intel Xeon).", "Our DFT code, r²SCAN DFPT permittivity and Born charges with their ground state, 2 runs (24 atoms): 95 s (12 k-points) and 7.0 min (45 k-points, 288-point k-mesh for the field's response in a reduced basis) on 16 vCPUs.", "Together these used 9.0 vCPU-hours."]}}